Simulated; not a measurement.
{"formula": "Nd5Co2O12", "space_group": "P1", "property": "effective masses", "method": {"name": "r²SCAN+U without spin–orbit coupling or phonons, as the bare bands' conductivity masses, averaged over each edge's carriers at 300 K", "program": "Our DFT code and BoltzTraP2 26.3.1"}, "notes": ["A carrier's mass is the harmonic mean over directions.", "The distance to the next band is the least at one k-point, among the states within 0.1 eV of the edge.", "Real 4f levels, which are left out, can lie within the gap, and then take the place of a band edge.", "The moments are held in their order, which a real crystal may have lost at 300 K. Another order, even of nearly the same energy, can halve or double a heavy mass.", "Values are capped at 50 mₑ. A heavier mass is only rough, and the interpolation's noise can make it far too light.", "These masses can depend strongly on the U, and with the same U two codes differed by a quarter in one of our tests. Real carriers in such a crystal may hop as small polarons, which are left out.", "The remaining notes are on the crystal's structure and ground state.", "Nd is calculated as trivalent, with its 4f electrons held in the core, so their moment and levels are left out. Its PAW file is pslibrary's, regenerated with an added f projector that was set by agreement with VASP.", "In our tests on oxides, the gap in r²SCAN with a U missed measured ones by 0.5 eV on average, and was about as often too wide as too narrow.", "r²SCAN+U can choose the wrong magnetic order, or give one to a crystal that really has none.", "With a U, an order of the d orbitals can distort a crystal far more than it really does."], "caution": "Some of these results are doubtful; see the notes after them.", "values": {"electron_mass_mₑ": 43, "electron_masses_by_direction_mₑ": {"at 13° from b": 20, "at 3° from c": "over 50", "at 3° from the normal to the bc plane": "over 50"}, "electron_density_of_states_mass_mₑ": 16, "effective_density_of_conduction_states_at_300_K_per_cm3": 1.6e+21, "distance_to_the_next_conduction_band_of_its_spin_eV": 0.13, "hole_mass_mₑ": 7.6, "hole_masses_by_direction_mₑ": {"at 6° from a": 4.3, "at 7° from the normal to the ab plane": 11, "at 13° from the normal to the ac plane": 13}, "hole_density_of_states_mass_mₑ": 6.0, "effective_density_of_valence_states_at_300_K_per_cm3": 3.6e+20, "distance_to_the_next_valence_band_of_its_spin_eV": 0.09}, "structure": {"cell": {"a": 5.887, "b": 6.93, "c": 7.492, "alpha": 105.44, "beta": 90.06, "gamma": 115.09}, "sites": [["Nd", "1a", 0, 0, 0], ["Nd", "1a", 0, 0.0074, 0.4834], ["Nd", "1a", 0.3074, 0.6187, 0.1481], ["Nd", "1a", 0.6117, 0.2321, 0.8078], ["Nd", "1a", 0.6189, 0.2371, 0.291], ["Co", "1a", 0.0554, 0.6193, 0.646], ["Co", "1a", 0.5413, 0.6195, 0.6451], ["O", "1a", 0.2025, 0.9298, 0.7196], ["O", "1a", 0.2128, 0.9296, 0.2273], ["O", "1a", 0.299, 0.6213, 0.8072], ["O", "1a", 0.3032, 0.6174, 0.4798], ["O", "1a", 0.4039, 0.3128, 0.0675], ["O", "1a", 0.4091, 0.3201, 0.5722], ["O", "1a", 0.7084, 0.9185, 0.7194], ["O", "1a", 0.7097, 0.9247, 0.2238], ["O", "1a", 0.7986, 0.6174, 0.8122], ["O", "1a", 0.8059, 0.6208, 0.482], ["O", "1a", 0.8926, 0.3091, 0.5701], ["O", "1a", 0.9021, 0.3084, 0.0645]], "relaxed_in": "r²SCAN+U (U = 2.3 eV on Co)", "starting_structure": "a calculated one from the Alexandria database"}, "ground_state": {"method": "r²SCAN+U", "program": "our DFT code", "energy_above_hull_meV_per_atom": 59, "magnetic_order_without_4f_moments": "antiferromagnetic", "kind_of_order_is_decided_in_this_method": false}, "notes_on_the_results": {"notes": ["Electrons: 19.8 mₑ at 13° from b, 73 at 3° from c and 210 at 3° from the normal to the bc plane, with a harmonic mean of 43.5. Their density-of-states mass, with all bands and valleys, is 15.7 mₑ. At the edge's own wavevector, the next band of its spin lies 0.21 eV higher. Among the states within 0.1 eV of the edge, that vertical distance falls to about 0.13 eV.", "HSE06 puts a band edge in another valley, so the masses may differ from these.", "The gap of these bands, 0.72 eV, is well under HSE06's, 1.85, but HSE06 can overstate the gaps of such compounds, so either may be the nearer.", "The magnetic cell is twice as large as the crystal's primitive cell. That folds the bands, so the next band can be the same one, brought from another wavevector.", "The remaining notes are on the crystal's structure and ground state.", "The crystal's structure is within 0.1 Å of space group C2.", "The crystal's relaxation began in space group C2/m with 19 atoms in the primitive cell, and didn't keep that symmetry.", "The magnetic order is undecided, since the lowest states are too close to rank with confidence.", "The gap depends on the order: in r²SCAN+U and on the same k-points, another state, with a net moment of 3.0 μB per formula unit, has a gap that is 0.13 eV narrower."], "on_the_method": {"known_error": "We have no test on magnets or on bands as narrow as its electrons' and holes', whose masses depend strongly on the functional and the U, and whose real carriers often hop as small polarons."}}, "run_times": {"this_property": ["Our DFT code, r²SCAN+U single point with band energies, 8 runs (38 atoms, 96 k-points, spin-polarised): from 3.0 min (bands at 7 k-points) to 10 min (bands at 160 k-points) on 16 vCPUs (Intel Xeon), summing to 53 min.", "BoltzTraP2, band interpolation and Boltzmann transport (38 atoms, 22 bands, 316 irreducible k-points): 7 s on 4 vCPUs (AMD EPYC).", "Together these used 14 vCPU-hours."]}}